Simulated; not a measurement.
{"formula": "Ag3CrF7", "space_group": "Cm", "property": "surface energy and work function", "of": {"face": "(0 0 1)", "terminations": ["F, with 2 Ag at 1.00 Å beneath it as cut", "2 F, with F at 0.31 Å beneath it as cut"]}, "method": {"name": "r²SCAN on a slab", "program": "dft", "known_error": "In our r²SCAN tests on four faces of Fe and Ni, work functions were 0.25 to 1.0 eV too low, and Fe's mean surface energy matched measurement; other magnets' are untested."}, "notes": ["The slab was started in the crystal's magnetic order, and no other was tried at the face.", "The surface stress is rough: in our test on one face of a metal, it went from 0.8 to 1.9 N/m with the mesh and the thickness.", "The moments are sizes, for each element's outermost atoms, however deep those lie. Each is within a sphere whose radius is about 0.4 of its atom's shortest bond, so a change in that bond at the face changes the value by that alone.", "The cut breaks 23.7 Ag–F (2.28 to 2.59 Å) bonds per nm², for the two new faces together.", "The slab's two sides differ, so its energy and stress are their means, and any pair of numbers is in the order of the terminations.", "The slab's atoms weren't shaken in DFT, so any distortion that orders the orbitals at the face may have been missed. In our tests with a U on six faces whose ions have a choice of orbitals, shaking lowered two surface energies, by 12 and 23%.", "The slab is bare and stoichiometric. A learned potential (PET-OMat) chose its cut and starting positions, from which r²SCAN relaxed it, with its middle held. A reconstruction may have been missed, and no other thickness was tried.", "The remaining notes are on the crystal's structure and ground state.", "Without a U, r²SCAN can turn an insulating oxide or halide with moments into a metal.", "r²SCAN can give a metal moments that are too large, or that the real one lacks, and can choose the wrong order."], "caution": "Some of these results are doubtful; see the notes after them.", "structure": {"cell": {"a": 8.043, "b": 7.359, "c": 5.89, "beta": 121.73}, "sites": [["Ag", "2a", 0, 0, 0], ["Ag", "4b", -0.0002, 0.245, 0.5836], ["Cr", "2a", 0.4995, 0, 0.0771], ["F", "2a", 0.3556, 0, 0.2458], ["F", "2a", 0.6184, 0, 0.8703], ["F", "2a", 0.9945, 0, 0.3836], ["F", "4b", 0.1574, 0.317, 0.3076], ["F", "4b", 0.3405, 0.1897, 0.8473]], "relaxed_in": "r²SCAN", "starting_structure": "a calculated one from the Alexandria database", "slab": {"atoms": 33, "thickness_A": 15.0, "surface_cell": {"a": 5.45, "b": 5.45, "gamma": 95.1}}}, "values": {"mean_surface_energy_J_per_m2": 0.38, "work_function_eV": [6.01, 7.11], "mean_tensile_surface_stress_averaged_over_directions_N_per_m": 0.6, "outer_atoms_move_out_from_slab_middle_A": [{"F": -0.38}, {"F": 0.03}], "moment_within_spheres_of_topmost_atoms_μB": [{"Cr": 2.16}, {"Cr": 1.78}], "their_moment_within_spheres_in_the_crystal_μB": [{"Cr": 2.15}, {"Cr": 2.15}]}, "ground_state": {"method": "r²SCAN", "program": "dft", "energy_above_hull_meV_per_atom": 25, "magnetic_order": "ferromagnetic"}, "notes_on_the_results": {"notes": ["Relaxing moves F atoms by up to 2.0 Å, so the values are of a face that has rearranged, and may no longer end as it was cut.", "The atoms of so soft a crystal can stay where the learned potential left them, with forces under the limit, so the outer atoms' moves are unsure.", "In r²SCAN+U (U = 1 eV on Cr) the crystal is a metal. Here it's relaxed and cut without the U, which our slabs keep only for closed shells, or for magnets with a clear gap. The slab's d or f electrons may still have settled in other orbitals than the crystal's, which isn't checked directly.", "The remaining notes are on the crystal's structure and ground state.", "The crystal lies 25 meV per atom above another structure of this formula, one built by analogy with a form of Ag₂NiCrF₇, in space group Cmmm.", "The ground state's Fermi level lies about 0.2 eV below a gap of about 1.7 eV, with 1 hole between them for every 11 atoms."]}, "run_times": {"this_property": ["The learned potential PET-OMat, first guess at the structure, which DFT may not use (11 atoms): 11 s on 4 vCPUs (AMD EPYC).", "The learned potential PET-OMat, screening and relaxations of candidate slabs, 3 runs (at most 96 atoms): from 2.0 min (1 face) to 5.1 min (13 faces) on 16 vCPUs, summing to 9.7 min.", "r²SCAN relaxation in a fixed cell, 6 runs (spin-polarised, cell with vacuum): from 3.5 min (33 atoms, 42 k-points, 9 steps) to 11 min (88 atoms, 20 k-points, 7 steps) on 16 vCPUs, summing to 39 min.", "r²SCAN single point, 11 runs (spin-polarised): from 69 s (11 atoms, 1,300 k-points) to 9.6 min (22 atoms, 728 k-points) on 16 vCPUs, summing to 46 min.", "Together these used 25 vCPU-hours.", "These runs were for 6 cuts of its faces together."]}}